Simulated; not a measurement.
{"formula": "Ca2BiInO6", "space_group": "R-3", "property": "effective masses", "method": {"name": "r²SCAN without spin–orbit coupling or phonons, as the bare bands' conductivity masses, averaged over each edge's carriers at 300 K", "program": "The DFT code and BoltzTraP2 26.3.1", "known_error": "In our tests against HSE06 with spin–orbit coupling, r²SCAN's mean masses were 8% off for the electrons of 12 semiconductors and 13% off for the holes of nine, which were mostly too light."}, "notes": ["A carrier's mass is the harmonic mean over directions.", "The distance to the next band is the least at one k-point, among the states within 0.1 eV of the edge.", "Spin–orbit coupling on its heavy atoms can change the masses markedly.", "Coordinates of k are in the reciprocal axes of the conventional cell.", "The remaining notes are on the crystal's structure and ground state.", "The gap of an oxide of Zn, Cd, In or tetravalent Sn in r²SCAN is often half the real one."], "values": {"electron_mass_mₑ": 0.46, "electron_masses_by_direction_mₑ": {"in the ab plane": 0.55, "along c": 0.35}, "electron_density_of_states_mass_mₑ": 0.46, "effective_density_of_conduction_states_at_300_K_per_cm3": 7.9e+18, "conduction_bottom_at": "Γ", "distance_to_the_next_conduction_band_eV": 4.48, "hole_mass_mₑ": 2.6, "hole_masses_by_direction_mₑ": {"in the ab plane": 2.5, "along c": 2.8}, "hole_density_of_states_mass_mₑ": 10, "effective_density_of_valence_states_at_300_K_per_cm3": 8e+20, "valence_top_at": "zone-boundary point k = (0, 0.5, 1)", "distance_to_the_next_valence_band_eV": 0.0}, "structure": {"cell": {"a": 5.766, "c": 14.188}, "sites": [["Ca", "6c", 0, 0, 0.2281], ["Bi", "3a", 0, 0, 0], ["In", "3b", 0, 0, 0.5], ["O", "18f", 0.0183, 0.4055, 0.7549]], "relaxed_in": "r²SCAN", "starting_structure": "a calculated one, made by putting other elements into a structure from the Materials Project or the Crystallography Open Database and relaxing it with the learned potential PET-OMat"}, "ground_state": {"method": "r²SCAN", "program": "dft", "energy_above_hull_meV_per_atom": 43, "magnetic_order": "none"}, "notes_on_the_results": {"notes": ["Two bands meet at the valence top, to within 5 meV.", "The remaining notes are on the crystal's structure and ground state.", "The crystal lies 43 meV per atom above another structure of this formula, one from Alexandria in space group P2_1/c."]}, "run_times": {"this_property": ["r²SCAN single point with band energies, 2 runs (10 atoms, 4×4×4 k-mesh): 9 s (bands at 60 k-points) and 12 s (bands at 67 k-points) on 4 vCPUs (AMD EPYC).", "r²SCAN single point with band energies, 4 runs (10 atoms, 4×4×4 k-mesh): from 6 s (bands at 263 k-points) to 10 s (bands at 320 k-points) on 16 vCPUs (AMD EPYC), summing to 32 s.", "BoltzTraP2, band interpolation and Boltzmann transport (10 atoms, 8 bands, 646 irreducible k-points): 30 s on 4 vCPUs (AMD EPYC).", "Together these used 12 vCPU-minutes."]}}